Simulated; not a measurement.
{"formula": "BaO2", "space_group": "I4/mmm", "property": "shifts of the vibrations at Γ with pressure", "method": {"name": "harmonic modes at Γ, from force constants by perturbation theory in r²SCAN, in cells with 2% less and more volume, with the shape and atoms relaxed", "program": "The DFT code, with our own scripts for the modes and their slopes", "known_error": "In our tests on 14 insulators without moments, half of 62 measured slopes, all under 10 cm⁻¹ per GPa, were met within 0.4, and nine in ten within 1.1."}, "notes": ["A Grüneisen parameter is −d ln ν/d ln V, and a slope is that times the frequency over the bulk modulus, both at zero pressure and 0 K.", "In our tests, two codes' Grüneisen parameters differed by up to 0.15 for lines above 170 cm⁻¹, and mostly by up to 0.4 for those from 90 to 150, and none under 90 was compared. For a line near 90 cm⁻¹ that pressure softens fast, they were −5.9 and −4.4.", "Polar modes are taken at their transverse frequencies.", "The remaining notes are on the crystal's structure and ground state.", "The gap in r²SCAN is typically 20 to 30% too narrow, by our tests."], "caution": "The crystal's structure or ground state is in some doubt; see the notes after the results.", "values": {"highest_mode_slope_cm-1_per_GPa": 4.7, "highest_mode_gruneisen_parameter": 0.4, "least_gruneisen_parameter_of_modes_from_50_cm-1": 0.4, "modes": [{"frequency_cm-1": 169, "symmetry": "Eu", "allowed_in": "infrared", "gruneisen_parameter": 3.0, "slope_cm-1_per_GPa": 6.7, "kinetic_energy_and_motion": "O 81%, Ba 19%; shifts O₂ groups"}, {"frequency_cm-1": 176, "symmetry": "A2u", "allowed_in": "infrared", "gruneisen_parameter": 3.9, "slope_cm-1_per_GPa": 8.9, "kinetic_energy_and_motion": "O 81%, Ba 19%; shifts O₂ groups"}, {"frequency_cm-1": 187, "symmetry": "Eg", "allowed_in": "Raman", "gruneisen_parameter": 3.85, "slope_cm-1_per_GPa": 9.3, "kinetic_energy_and_motion": "O 100%; turns O₂ groups"}, {"frequency_cm-1": 908, "symmetry": "A1g", "allowed_in": "Raman", "gruneisen_parameter": 0.4, "slope_cm-1_per_GPa": 4.7, "kinetic_energy_and_motion": "O 100%; stretches O–O"}], "bulk_modulus_GPa": 77, "percent_change_of_axes_for_1_percent_of_volume": {"a": 0.3, "c": 0.4}}, "measured": ["The measured highest Raman-active phonon that isn't an LO mode is 843 cm⁻¹, by Raman scattering (de Waal et al., Journal of Raman Spectroscopy, 1998).", "A measured frequency includes anharmonicity, which a harmonic one leaves out, and a mode that the measurement doesn't see can lie higher.", "Measured: bulk modulus 105 GPa."], "structure": {"cell": {"a": 3.81, "c": 6.858}, "sites": [["Ba", "2a", 0, 0, 0], ["O", "4e", 0, 0, 0.3921]], "relaxed_in": "r²SCAN", "starting_structure": "a measured one from the Crystallography Open Database"}, "ground_state": {"method": "r²SCAN", "program": "dft", "energy_above_hull_meV_per_atom": 0, "magnetic_order": "none"}, "notes_on_the_results": {"notes": ["A separate calculation of its harmonic spectrum, by frozen waves, found no imaginary mode at its own wavevectors.", "The remaining notes are on the crystal's structure and ground state.", "Learned potentials relaxed some other structures of this formula and put them higher, and DFT didn't calculate them, so one may still be lower."]}, "run_times": {"this_property": ["r²SCAN relaxation in a fixed cell, 5 runs (3 atoms, 800 k-points): from 3 s (1 step) to 5 s (4 steps) on 4 vCPUs (AMD EPYC), summing to 19 s.", "r²SCAN DFPT Γ-point phonons with their ground state, 3 runs (3 atoms, 7×7×7 k-mesh): 12 to 31 s each on 4 vCPUs (Intel Xeon), summing to 71 s.", "Together these used 6.0 vCPU-minutes."]}}